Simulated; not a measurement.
{"formula": "Rb3NbPo4", "space_group": "I-43m", "property": "electric field gradients and quadrupole couplings", "method": {"name": "r²SCAN+rVV10", "program": "dft", "known_error": "In our tests on 74 crystals, 83 quadrupole couplings of various elements lay typically 10% from the measured ones, and within 25% four times in five, though small ones can be far off."}, "notes": ["The gradients are for atoms at rest. Vzz is the tensor's principal value of largest size. A coupling is the size of eQVzz/h, for the isotope's tabulated quadrupole moment Q (Stone, IAEA, INDC(NDS)-0833, 2021).", "Spin–orbit coupling is left out, which can move the gradients at and beside Po. In our tests it moved some heavy elements' by next to nothing, and Bi's in Bi₂Se₃ by over half.", "We haven't compared a gradient at Po with measurement, so the known error doesn't cover it.", "The remaining notes are on the crystal's structure and ground state.", "Nearly all the compounds of Po from which the hull is built are copies of like elements' compounds, so a missing competing phase is likelier than usual.", "The ground state's two gaps alone don't show whether spin–orbit coupling has inverted the bands.", "Without spin–orbit coupling, the gap in r²SCAN+rVV10 of a compound of Pb, Bi or Po can be far wider than the real one, as it is in PbTe and Bi₂Te₃.", "With spin–orbit coupling a gap in r²SCAN+rVV10 is usually too narrow, unless the bands are inverted, so it needn't be nearer the real one than the gap without."], "values": {"sites": {"Rb": {"Vzz_1e21_V_per_m2": -4.55, "asymmetry": 0.0, "Vzz_axis": "along ⟨100⟩", "isotope": "87Rb", "quadrupole_coupling_size_MHz": 14.7, "highest_NQR_line_MHz": 7.34}, "Nb": {"Vzz_1e21_V_per_m2": 0.0}, "Po": {"Vzz_1e21_V_per_m2": 11.2, "asymmetry": 0.0}}}, "structure": {"cell": {"a": 8.878}, "sites": [["Rb", "6b", 0, 0.5, 0.5], ["Nb", "2a", 0, 0, 0], ["Po", "8c", 0.1769, 0.1769, 0.1769]], "relaxed_in": "r²SCAN+rVV10", "starting_structure": "a guess, made by putting other elements into another crystal's structure, with its cell estimated from like compounds, by learned potentials and a fit to DFT's volumes"}, "ground_state": {"method": "r²SCAN+rVV10", "program": "dft", "energy_above_hull_meV_per_atom": 31, "magnetic_order": "none"}, "notes_on_the_results": {"notes": ["Among the atoms of Rb, Vzz lies along 3 different directions."]}, "run_times": {"this_property": ["r²SCAN+rVV10 single point with electric field gradients (8 atoms, 5×5×5 k-mesh): 30 s on 4 vCPUs (Intel Xeon)."]}}